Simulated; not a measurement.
{"formula": "SrNiPN", "space_group": "P4/nmm", "property": "band gap", "method": {"name": "HSE06, without phonons or spin–orbit coupling", "program": "dft", "known_error": "In our tests HSE06 closed several narrow gaps, of up to 0.3 eV, and an optical one of 0.75 eV. A zero can also be false where the real crystal has a lower symmetry."}, "notes": ["The calculation keeps the crystal's symmetry, so it could miss a gap that needs orbitals or charges to order, or atoms to pair."], "values": {"band_gap_eV": 0.0}, "structure": {"origin_choice": 2, "cell": {"a": 3.79, "c": 8.279}, "sites": [["Sr", "2c", 0.25, 0.25, 0.3411], ["Ni", "2a", 0.75, 0.25, 0], ["P", "2c", 0.25, 0.25, 0.8518], ["N", "2c", 0.25, 0.25, 0.6531]], "relaxed_in": "r²SCAN", "starting_structure": "a guess, made by putting other elements into another crystal's structure, and relaxing or resizing it with learned potentials"}, "ground_state": {"method": "r²SCAN", "program": "dft", "energy_above_hull_meV_per_atom": 0, "band_gap_eV": 0.0, "magnetic_order": "none"}, "run_times": {"this_property": ["HSE06 single point with band energies (8 atoms, 128 k-points, bands at 8 k-points): 17 s on 16 vCPUs (AMD EPYC).", "HSE06 single point (8 atoms, 128 k-points): 12 s on 16 vCPUs (AMD EPYC).", "Together these used 7.7 vCPU-minutes."]}}